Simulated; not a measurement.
{"formula": "C7H14N2O4", "space_group": "P-1", "property": "Bader charges", "method": {"name": "r²SCAN+rVV10, with Bader's analysis of the density", "program": "our DFT code", "known_error": "In our tests on over 100 crystals, our DFT code's and VASP's mean charges of an element differed by 0.01 e in the median, and by about 0.3 e at most, in perchlorates, where our DFT code's match a calculation with all the electrons."}, "notes": ["Sites are numbered by element in the order of the structure's list, and are given only where an element's atoms differ by 0.05 e or more.", "A Bader charge is not an oxidation state: in a salt it's usually smaller, and in an alloy it also counts how the atoms share the space.", "Our own script averages the atoms' charges, and gives any maximum of the density on a bond between two like atoms of a non-metal or metalloid to those atoms.", "The remaining notes are on the crystal's structure and ground state.", "In a crystal of molecules, the gap in r²SCAN+rVV10 was typically 35 to 45% narrower than by G₀W₀ in our tests."], "values": {"mean_charges_e": {"C": 0.59, "H": 0.26, "O": -1.28, "N": -1.34}, "charges_of_unlike_sites_e": {"C1": 0.38, "C2": 1.07, "C3": 0.39, "C4": 0.28, "C5": 0.33, "C6": 1.73, "C7": -0.02, "H1": 0.17, "H2": 0.62, "H3": 0.24, "H4": 0.63, "H5": 0.08, "H6": 0.1, "H7": 0.07, "H8": 0.2, "H9": 0.62, "H10": 0.09, "H11": 0.62, "H12": 0.1, "H13": 0.05, "H14": 0.07}, "mean_basin_volumes_Å3": {"C": 8.9, "H": 4.5, "O": 17.9, "N": 11.2}}, "structure": {"cell": {"a": 7.296, "b": 8.163, "c": 8.73, "alpha": 114.78, "beta": 105.09, "gamma": 94.34}, "sites": [["C", "2i", 0.0194, 0.2191, 0.3693], ["C", "2i", 0.0244, 0.7358, 0.3763], ["C", "2i", 0.168, 0.3558, 0.5041], ["C", "2i", 0.2569, 0.5164, 0.8401], ["C", "2i", 0.2785, 0.9764, 0.6462], ["C", "2i", 0.3651, 0.9516, 0.1885], ["C", "2i", 0.445, 0.9065, 0.7283], ["H", "2i", 0.0123, 0.8444, 0.7731], ["H", "2i", -0.0129, 0.1834, 0.9736], ["H", "2i", 0.0869, 0.7498, 0.2817], ["H", "2i", 0.1889, 0.1438, 0.0283], ["H", "2i", 0.2081, 0.6462, 0.8744], ["H", "2i", 0.2419, 0.4636, 0.9327], ["H", "2i", 0.2506, 0.0957, 0.7493], ["H", "2i", 0.2914, 0.4354, 0.5019], ["H", "2i", 0.2686, 0.4353, 0.2022], ["H", "2i", 0.3122, 0.014, 0.5493], ["H", "2i", 0.3724, 0.6403, 0.2871], ["H", "2i", 0.4067, 0.5362, 0.8415], ["H", "2i", 0.4152, 0.8735, 0.8296], ["H", "2i", 0.4642, 0.78, 0.6253], ["O", "2i", 0.1249, 0.2353, 0.0017], ["O", "2i", 0.2347, 0.958, 0.0638], ["O", "2i", 0.3452, 0.8377, 0.2471], ["O", "2i", 0.3681, 0.5323, 0.3082], ["N", "2i", 0.0981, 0.8359, 0.5528], ["N", "2i", 0.1375, 0.3806, 0.6609]], "relaxed_in": "r²SCAN+rVV10", "starting_structure": "a measured one from the Crystallography Open Database"}, "ground_state": {"method": "r²SCAN+rVV10", "program": "our DFT code", "energy_above_hull_meV_per_atom": 138, "magnetic_order": "none"}, "notes_on_the_results": {"notes": ["The remaining notes are on the crystal's structure and ground state.", "Its volume ends 6% smaller than in the measured structure from which it began. The calculation leaves out thermal and zero-point expansion."]}, "run_times": {"this_property": ["Our DFT code, r²SCAN+rVV10 single point with Bader charges (54 atoms, 96 k-points): 24 s on 16 vCPUs (Intel Xeon)."]}}